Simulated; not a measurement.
{"subject": "A step of wet etching: the Si–Si bond of Si(SiH₃)₃–SiH₃, attacked in water by water, helped by H₃PO₄, with 3 further water molecules", "context": "The cluster is a free molecule that stands for one site of silicon, with no lattice to hold it. The etchant is met in hot phosphoric acid. Clusters and etchants are crossed systematically, so this needn't be a workable etch, and one step's rate isn't a film's etch rate.", "cluster_smiles": "[SiH3][Si:1]([SiH3])([SiH3])[SiH3:2]", "etchant_smiles": "[OH2:3].OP(O)(O)=O", "numbered_atoms": "1 is the centre, 2 leaves it, and 3 or an atom like it attacks. Protons on N, O, S and halogens are free to move, so the names are of the starting forms.", "total_charge": 0, "method": {"search": "A learned potential (OrbMol-v2), with a correction for the solvent that we fitted to DFT, searched at random for the complexes, intermediates and saddles, with protons passing directly or by way of the other molecules. It kept only paths on which the named etchant breaks the named bond, though a water may bind the centre too, and which leave the cluster's other bonds whole. So an attack by another of the molecules, on another bond or on a capping group may be faster. Most of that search ran on a quicker network that we taught to copy the potential, which then refined the lowest. All structures are closed shells, so no path by way of radicals, or of the solid's own electrons and holes, was searched.", "structures_and_vibrations": "B3LYP-D4 in PySCF, in a C-PCM continuum of water with SMD's radii (but at least 2 Å for metals), then converged the lowest candidates, followed each saddle downhill to both its ends by relaxations in short steps, and gave the vibrations, by differences of its forces. Its basis is def2-SVP on H to F, and def2-TZVP on heavier atoms without the main groups' f functions, with diffuse functions on N, chalcogens and halogens. Every structure, vibration and energy here is from DFT or beyond. ", "energies": "Final energies are single points by PySCF, in the def2-TZVPD basis with density fitting, in SMD's continuum of water at 25 °C, with SMD18's radii for Br and I and at least 2 Å for each metal. Elements past Kr have def2's scalar-relativistic core potentials, and there is no other relativity, no spin–orbit coupling and no counterpoise correction. The second continuum is C-PCM, with 1.2 times the van der Waals radii (1.32 Å for H, and at least 2.4 Å for metals) and no surface tensions. The values in a vacuum are on the same structures. There most ions with two or more negative charges don't bind their last electrons, which only the basis holds in. CCSD(T) is a composite estimate of its basis limit in a vacuum, with ωB97M-V's solvation energy added: Hartree–Fock in quadruple zeta, MP2's correlation extrapolated from triple and quadruple zeta (both by PySCF), and Psi4's DLPNO-CCSD(T) less its local MP2 in triple zeta, with its normal cut-offs, but for a tight one on pairs and looser ones on triples. The bases are jun-cc-pV(n+d)Z for H, B to F and Al to Cl, cc-pwCVnZ for the d block, and aug-cc-pwCVnZ less its highest diffuse shell for the heavier p block, with core potentials from Cu on. The d block's outer cores and the heavier p block's d shells are correlated, and other cores are frozen. On 14 small reactions of ours, the local approximation was 0.014 eV (0.6% of their mean size) from canonical CCSD(T) on average, and at most 0.04 eV (3%), and bound every complex a little too weakly.", "charges_and_bond_orders": "Charges, Wiberg's bond orders (both in intrinsic atomic orbitals) and frontier levels are ωB97M-V's in SMD. Atoms are numbered by their lines in that point's own structure, and angles are in degrees.", "free_energies": "A free energy adds to each method's energy the zero-point and thermal terms of a rigid rotor and harmonic oscillator, with Grimme's free-rotor entropy for soft modes, at 1 mol/L. Each state is the lowest arrangement that was found for it, with no symmetry number or entropy of conformers, so values are for one bond. Changes of conformer and of hydrogen bonds, the moves of protons away from an intermediate's centre or within the reactants' and products' complexes, and a metal's uptake of water are all taken to be fast.", "barriers_and_rates": "The barrier is the largest rise in free energy along the path, from the separate reactants, their complex, or any intermediate that is reached before that rise's top. B3LYP-D4, with estimated thermal terms, judges which minima off the path are so reached. But where such a minimum seemed deep enough to raise the barrier, and its way in lay within about 30 kJ/mol of that top, ωB97M-V at 25 °C settles it for all methods. Every method's barrier is along the path that is lowest by ωB97M-V, which needn't be its own lowest. Rates are Eyring's, with no tunnelling or recrossing. The continuum is that of pure water at 25 °C at every temperature, which is a rough stand-in for a hot or concentrated bath, and its own entropy is counted in the energy. Bringing molecules together costs a gas's entropy here, so a barrier from the separate reactants probably grows too fast with temperature, by roughly 15 kJ/mol in 100 K, and these rates give no reliable activation energy."}, "known_errors": "These calculations missed their check against measurements, in every method. On 31 measured rates of molecules in water, ωB97M-V's barriers are 13 kJ/mol (17%) off on average, which is over a hundredfold in rate. It orders 49 of 53 clearly different pairs of molecules' rates rightly, but its differences are about as far off as the measured ones are large. Against 19 etch rates of Si, Ge and their compounds, each taken as one site's barrier, it's 27 kJ/mol (30%) off, and orders only 16 of 21 clear pairs rightly, so it doesn't predict selectivities. Its 22 activation energies are 30 kJ/mol (51%) too low on average. No molecule tested an oxidation, fluoride's attack on Si, or any bond of Si or Ge but Si–O, and nothing tested HfO₂, ZrO₂, a low-k film or any III–V compound but AlN. For Si–Si and Si–H bonds, ωB97M-V's barriers are 4 kJ/mol (5%) off on average against five etch rates of silicon, in baths with no oxidant. Water's own path also runs in such a bath, so a barrier above water's doesn't mean that this etchant slows the step. In our own tests, three new searches in place of the one, with an earlier and less thorough way of following them up, moved 102 barriers by 4 kJ/mol (6%) on average, 13 of them by over 10, and by at most 26. Converging and vibrating the structures again in a triple-zeta basis on every atom moved 21 smaller cases' barriers by 1.2 kJ/mol (1.4%) on average, and by at most 4. The forces leave out the grid's response. Adding it, on a finer grid, moved 34 structures' free energies by 0.3 kJ/mol on average (0.4% of a typical barrier), and by at most 3.", "separate_reactants": {"about": "The zero of every level is the cluster alone at 1 mol/L, and the etchant together with its waters at 1 mol/L, each in the continuum.", "cluster": {"centre": "Si2", "centre's_charge": -0.2, "centre's_neighbours": [{"atoms": "Si2–Si5", "group": "SiH₃, which leaves", "length_ang": 2.345, "bond_order": 0.99, "charge": 0.43}, {"atoms": "Si2–Si1", "group": "SiH₃", "length_ang": 2.344, "bond_order": 0.99, "charge": 0.43, "angle_from_the_leaving_atom": 109}, {"atoms": "Si2–Si3", "group": "SiH₃", "length_ang": 2.345, "bond_order": 0.99, "charge": 0.43, "angle_from_the_leaving_atom": 109}, {"atoms": "Si2–Si4", "group": "SiH₃", "length_ang": 2.344, "bond_order": 0.99, "charge": 0.43, "angle_from_the_leaving_atom": 109}], "highest_filled_eV": -9.749, "lowest_empty_eV": 0.969}, "etchant_with_its_waters": {"molecules": "H₃PO₄ + 4 H₂O", "highest_filled_eV": -11.133}}, "mechanism": "associative: the centre takes a new group, and the bond breaks afterwards", "lowest_path_found": [{"point": "the reactants' complex", "molecules": "Si₅H₁₂ + H₃PO₄ + 4 H₂O", "free_energy_at_25_C_kJ_per_mol": {"ωB97M-V": 25.0, "PBE0-D3(BJ)": 25.6, "r²SCAN-D4": 28.0, "LC-ωPBE-D3(BJ)": 22.8, "ωB97M-V in C-PCM": 33.2}, "energy_without_thermal_terms_by_ωB97M-V_kJ_per_mol": -29.9, "centre": "Si2", "centre's_charge": -0.19, "centre's_neighbours": [{"atoms": "Si2–Si5", "group": "SiH₃, which leaves", "length_ang": 2.346, "bond_order": 0.99, "charge": 0.43}, {"atoms": "Si2–Si1", "group": "SiH₃", "length_ang": 2.347, "bond_order": 0.99, "charge": 0.42, "angle_from_the_leaving_atom": 107}, {"atoms": "Si2–Si3", "group": "SiH₃", "length_ang": 2.344, "bond_order": 0.99, "charge": 0.42, "angle_from_the_leaving_atom": 110}, {"atoms": "Si2–Si4", "group": "SiH₃", "length_ang": 2.346, "bond_order": 0.99, "charge": 0.43, "angle_from_the_leaving_atom": 115}]}, {"point": "saddle 1", "what": "Between the two ends of its descents, Si2–O12 forms, H33 moves from O12 to O13 and H35 moves from O13 to O14.", "unstable_mode_per_cm": "522i", "that_mode_mostly_changes": ["O13–H35", "O12–H33", "O14–H35", "O13–H33"], "free_energy_at_25_C_kJ_per_mol": {"ωB97M-V": 150.7, "PBE0-D3(BJ)": 141.9, "r²SCAN-D4": 140.5, "LC-ωPBE-D3(BJ)": 151.7, "ωB97M-V in C-PCM": 162.0}, "energy_without_thermal_terms_by_ωB97M-V_kJ_per_mol": 105.3, "note": "By ωB97M-V, with the thermal terms, it lies under a neighbouring minimum, and so is no barrier from that side.", "centre": "Si2", "centre's_charge": 0.19, "centre's_neighbours": [{"atoms": "Si2–Si5", "group": "SiH₃, which leaves", "length_ang": 2.561, "bond_order": 0.7, "charge": 0.12}, {"atoms": "Si2–Si1", "group": "SiH₃", "length_ang": 2.341, "bond_order": 0.96, "charge": 0.37, "angle_from_the_leaving_atom": 86}, {"atoms": "Si2–Si3", "group": "SiH₃", "length_ang": 2.341, "bond_order": 0.97, "charge": 0.37, "angle_from_the_leaving_atom": 87}, {"atoms": "Si2–Si4", "group": "SiH₃", "length_ang": 2.344, "bond_order": 0.96, "charge": 0.37, "angle_from_the_leaving_atom": 86}, {"atoms": "Si2–O12", "group": "OH", "length_ang": 1.939, "bond_order": 0.33, "charge": -0.87, "hydrogen_bonds_accepted": 1, "angle_from_the_leaving_atom": 177}], "other_changing_bonds": [{"atoms": "O12–H33", "length_ang": 1.344, "bond_order": 0.32}, {"atoms": "O13–H33", "length_ang": 1.106, "bond_order": 0.53}, {"atoms": "O13–H35", "length_ang": 1.303, "bond_order": 0.34}, {"atoms": "O14–H35", "length_ang": 1.13, "bond_order": 0.5}], "other_imaginary_modes_counted_as_real_per_cm": ["76i"]}, {"point": "intermediate 1", "what": "an adduct", "molecules": "Si₅H₁₃O⁻ + H₃PO₄ + H₃O⁺ + 2 H₂O", "free_energy_at_25_C_kJ_per_mol": {"ωB97M-V": 156.8, "PBE0-D3(BJ)": 151.4, "r²SCAN-D4": 153.2, "LC-ωPBE-D3(BJ)": 163.8, "ωB97M-V in C-PCM": 170.5}, "energy_without_thermal_terms_by_ωB97M-V_kJ_per_mol": 101.4, "centre": "Si2", "centre's_charge": 0.32, "centre's_neighbours": [{"atoms": "Si2–Si5", "group": "SiH₃, which leaves", "length_ang": 2.828, "bond_order": 0.48, "charge": -0.02}, {"atoms": "Si2–Si1", "group": "SiH₃", "length_ang": 2.333, "bond_order": 0.96, "charge": 0.36, "angle_from_the_leaving_atom": 80}, {"atoms": "Si2–Si3", "group": "SiH₃", "length_ang": 2.335, "bond_order": 0.97, "charge": 0.37, "angle_from_the_leaving_atom": 81}, {"atoms": "Si2–Si4", "group": "SiH₃", "length_ang": 2.334, "bond_order": 0.97, "charge": 0.37, "angle_from_the_leaving_atom": 80}, {"atoms": "Si2–O12", "group": "OH", "length_ang": 1.807, "bond_order": 0.45, "charge": -0.9, "hydrogen_bonds_accepted": 1, "angle_from_the_leaving_atom": 177}]}, {"point": "saddle 2", "what": "Between the two ends of its descents, Si2–Si5 breaks.", "unstable_mode_per_cm": "86i", "that_mode_mostly_changes": ["Si2–Si5"], "free_energy_at_25_C_kJ_per_mol": {"ωB97M-V": 173.4, "PBE0-D3(BJ)": 164.9, "r²SCAN-D4": 164.9, "LC-ωPBE-D3(BJ)": 182.3, "ωB97M-V in C-PCM": 189.0}, "energy_without_thermal_terms_by_ωB97M-V_kJ_per_mol": 124.2, "centre": "Si2", "centre's_charge": 0.39, "centre's_neighbours": [{"atoms": "Si2–Si5", "group": "SiH₃, which leaves", "length_ang": 2.738, "bond_order": 0.52, "charge": 0.01}, {"atoms": "Si2–Si1", "group": "SiH₃", "length_ang": 2.344, "bond_order": 0.95, "charge": 0.35, "angle_from_the_leaving_atom": 85}, {"atoms": "Si2–Si3", "group": "SiH₃", "length_ang": 2.429, "bond_order": 0.78, "charge": 0.23, "angle_from_the_leaving_atom": 175}, {"atoms": "Si2–Si4", "group": "SiH₃", "length_ang": 2.35, "bond_order": 0.94, "charge": 0.34, "angle_from_the_leaving_atom": 86}, {"atoms": "Si2–O13", "group": "OH", "length_ang": 1.743, "bond_order": 0.57, "charge": -0.83, "hydrogen_bonds_accepted": 1, "angle_from_the_leaving_atom": 85}]}, {"point": "intermediate 2", "what": "an intermediate with the bond broken and a new group on the centre", "molecules": "Si₄H₁₀O + H₃PO₄ + SiH₃⁻ + H₃O⁺ + 2 H₂O", "free_energy_at_25_C_kJ_per_mol": {"ωB97M-V": 162.1, "PBE0-D3(BJ)": 153.9, "r²SCAN-D4": 150.9, "LC-ωPBE-D3(BJ)": 170.1, "ωB97M-V in C-PCM": 171.3}, "energy_without_thermal_terms_by_ωB97M-V_kJ_per_mol": 112.3, "centre": "Si2", "centre's_charge": 0.46, "centre's_neighbours": [{"atoms": "Si2–Si5", "group": "SiH₃, which leaves", "length_ang": 4.214, "bond_order": 0, "charge": -0.19}, {"atoms": "Si2–Si1", "group": "SiH₃", "length_ang": 2.35, "bond_order": 0.97, "charge": 0.38, "angle_from_the_leaving_atom": 122}, {"atoms": "Si2–Si3", "group": "SiH₃", "length_ang": 2.353, "bond_order": 0.97, "charge": 0.37, "angle_from_the_leaving_atom": 68}, {"atoms": "Si2–Si4", "group": "SiH₃", "length_ang": 2.353, "bond_order": 0.96, "charge": 0.37, "angle_from_the_leaving_atom": 126}, {"atoms": "Si2–O13", "group": "OH", "length_ang": 1.694, "bond_order": 0.7, "charge": -0.84, "hydrogen_bonds_accepted": 2, "angle_from_the_leaving_atom": 43}]}, {"point": "saddle 3", "what": "Between the two ends of its descents, H29 moves from O7 to O13 and H35 moves from O13 to Si5.", "unstable_mode_per_cm": "684i", "that_mode_mostly_changes": ["Si5–H35", "O13–H35"], "free_energy_at_25_C_kJ_per_mol": {"ωB97M-V": 158.4, "PBE0-D3(BJ)": 153.6, "r²SCAN-D4": 146.6, "LC-ωPBE-D3(BJ)": 167.1, "ωB97M-V in C-PCM": 170.2}, "energy_without_thermal_terms_by_ωB97M-V_kJ_per_mol": 117.6, "note": "By ωB97M-V, with the thermal terms, it lies under a neighbouring minimum, and so is no barrier from that side.", "centre": "Si2", "centre's_charge": 0.48, "centre's_neighbours": [{"atoms": "Si2–Si5", "group": "SiH₃, which leaves", "length_ang": 3.981, "bond_order": 0, "charge": -0.08}, {"atoms": "Si2–Si1", "group": "SiH₃", "length_ang": 2.352, "bond_order": 0.96, "charge": 0.37, "angle_from_the_leaving_atom": 88}, {"atoms": "Si2–Si3", "group": "SiH₃", "length_ang": 2.367, "bond_order": 0.94, "charge": 0.34, "angle_from_the_leaving_atom": 81}, {"atoms": "Si2–Si4", "group": "SiH₃", "length_ang": 2.345, "bond_order": 0.98, "charge": 0.39, "angle_from_the_leaving_atom": 154}, {"atoms": "Si2–O13", "group": "OH", "length_ang": 1.675, "bond_order": 0.74, "charge": -0.89, "hydrogen_bonds_accepted": 1, "angle_from_the_leaving_atom": 47}], "other_changing_bonds": [{"atoms": "Si5–H35", "length_ang": 1.938, "bond_order": 0.42}, {"atoms": "O7–H29", "length_ang": 1.066, "bond_order": 0.58}, {"atoms": "O13–H29", "length_ang": 1.413, "bond_order": 0.25}, {"atoms": "O13–H35", "length_ang": 1.144, "bond_order": 0.48}]}, {"point": "the products' complex", "molecules": "Si₄H₁₀O + H₃PO₄ + SiH₄ + 3 H₂O", "free_energy_at_25_C_kJ_per_mol": {"ωB97M-V": -9.9, "PBE0-D3(BJ)": 7.6, "r²SCAN-D4": -1.0, "LC-ωPBE-D3(BJ)": -0.3, "ωB97M-V in C-PCM": -1.9}, "energy_without_thermal_terms_by_ωB97M-V_kJ_per_mol": -57.9, "centre": "Si2", "centre's_charge": 0.48, "centre's_neighbours": [{"atoms": "Si2–Si5", "group": "SiH₄, which leaves", "length_ang": 4.883, "bond_order": 0, "charge": 0.56}, {"atoms": "Si2–Si1", "group": "SiH₃", "length_ang": 2.354, "bond_order": 0.96, "charge": 0.36}, {"atoms": "Si2–Si3", "group": "SiH₃", "length_ang": 2.347, "bond_order": 0.98, "charge": 0.39}, {"atoms": "Si2–Si4", "group": "SiH₃", "length_ang": 2.354, "bond_order": 0.96, "charge": 0.37}, {"atoms": "Si2–O13", "group": "OH", "length_ang": 1.686, "bond_order": 0.71, "charge": -0.85, "hydrogen_bonds_accepted": 2}]}], "barrier": {"at_25_C_kJ_per_mol": {"ωB97M-V": 173.4, "PBE0-D3(BJ)": 164.9, "r²SCAN-D4": 164.9, "LC-ωPBE-D3(BJ)": 182.3, "ωB97M-V in C-PCM": 189.0}, "range_over_the_methods_kJ_per_mol": 24.1, "that_range_as_percent_of_ωB97M-V's_barrier": 14, "by_ωB97M-V_it_runs": "from the separate reactants to saddle 2", "its_parts_by_ωB97M-V_kJ_per_mol": {"energy_in_a_vacuum": 132.0, "the_continuum": -7.8, "zero_point_energy": -6.1, "thermal_enthalpy": -0.5, "minus_T_times_entropy": 55.9}, "the_same_rise_by_the_structures'_B3LYP-D4_kJ_per_mol": 191.1}, "rates": [{"celsius": 25, "barrier_by_ωB97M-V_kJ_per_mol": 173.4, "log10_of_the_rate_per_second_with_1_mol_per_L_of_etchant": {"ωB97M-V": -17.6, "PBE0-D3(BJ)": -16.1, "r²SCAN-D4": -16.1, "LC-ωPBE-D3(BJ)": -19.2, "ωB97M-V in C-PCM": -20.3}, "log10_of_the_dilute_rate_constant_from_the_separate_reactants_by_ωB97M-V_L_per_mol_s": -17.6}, {"celsius": 80, "barrier_by_ωB97M-V_kJ_per_mol": 183.8, "log10_of_the_rate_per_second_with_1_mol_per_L_of_etchant": {"ωB97M-V": -14.3, "PBE0-D3(BJ)": -13.1, "r²SCAN-D4": -13.1, "LC-ωPBE-D3(BJ)": -15.6, "ωB97M-V in C-PCM": -16.6}}, {"celsius": 160, "barrier_by_ωB97M-V_kJ_per_mol": 198.9, "log10_of_the_rate_per_second_with_1_mol_per_L_of_etchant": {"ωB97M-V": -11.0, "PBE0-D3(BJ)": -10.0, "r²SCAN-D4": -10.0, "LC-ωPBE-D3(BJ)": -12.1, "ωB97M-V in C-PCM": -12.9}}], "another_path": {"mechanism": "direct: no adduct of the new group was found to lie on the path", "points": ["the reactants' complex", {"point": "saddle 4", "what": "Between the two ends of its descents, Si2–O13 forms, Si2–Si5 breaks and H35 moves from O13 to Si5.", "unstable_mode_per_cm": "85i", "that_mode_mostly_changes": ["Si2–Si5"], "free_energy_at_25_C_kJ_per_mol": {"ωB97M-V": 181.6, "PBE0-D3(BJ)": 175.2, "r²SCAN-D4": 176.6, "LC-ωPBE-D3(BJ)": 194.3, "ωB97M-V in C-PCM": 194.0}, "energy_without_thermal_terms_by_ωB97M-V_kJ_per_mol": 118.9, "centre": "Si2", "centre's_charge": 0.4, "centre's_neighbours": [{"atoms": "Si2–Si5", "group": "SiH₃, which leaves", "length_ang": 2.942, "bond_order": 0.37, "charge": -0.1}, {"atoms": "Si2–Si1", "group": "SiH₃", "length_ang": 2.334, "bond_order": 0.96, "charge": 0.37, "angle_from_the_leaving_atom": 81}, {"atoms": "Si2–Si3", "group": "SiH₃", "length_ang": 2.398, "bond_order": 0.83, "charge": 0.27, "angle_from_the_leaving_atom": 174}, {"atoms": "Si2–Si4", "group": "SiH₃", "length_ang": 2.339, "bond_order": 0.96, "charge": 0.36, "angle_from_the_leaving_atom": 83}, {"atoms": "Si2–O13", "group": "OH", "length_ang": 1.741, "bond_order": 0.59, "charge": -0.81, "hydrogen_bonds_accepted": 2, "angle_from_the_leaving_atom": 81}], "other_changing_bonds": [{"atoms": "Si5–H35", "length_ang": 2.537, "bond_order": 0.04}]}, "the products' complex"], "barrier_at_25_C_kJ_per_mol": {"ωB97M-V": 181.6, "PBE0-D3(BJ)": 175.2, "r²SCAN-D4": 176.6, "LC-ωPBE-D3(BJ)": 194.3, "ωB97M-V in C-PCM": 194.0}}, "net_reaction": {"about": "That bond's reaction with the neutral reagent, between separate molecules in the continuum with no explicit water, each at 1 mol/L but for water, which is pure. Against eight measured equilibria, ωB97M-V's net reactions are 28 kJ/mol (109%) too favourable for the four in which HF replaces a borate's OH, and 6 (47%) off on average for the rest.", "smiles": "O + [SiH3][Si]([SiH3])([SiH3])[SiH3] >> O[Si]([SiH3])([SiH3])[SiH3] + [SiH4]", "free_energy_at_25_C_kJ_per_mol": {"ωB97M-V": -47.2, "PBE0-D3(BJ)": -25.9, "r²SCAN-D4": -39.5, "LC-ωPBE-D3(BJ)": -32.0, "CCSD(T)": -39.0, "ωB97M-V in C-PCM": -51.3}, "energy_without_thermal_terms_by_ωB97M-V_kJ_per_mol": -28.8}, "other_saddles_or_held_points": {"about": "These are the structures' own B3LYP-D4 energies, with no thermal terms, above the reactants' complex. None is on the paths above.", "list": [{"between": ["the reactants' complex", "an intermediate with the bond broken and a new group on the centre"], "is_a_saddle": true, "energy_kJ_per_mol": 177.7, "changing_bonds_ang": ["Si–Si 3.21"]}]}, "starts_in_the_search": 8838, "series": ["Si–SiH₃, with H or SiH₃ on the centre, in which what changes is the number of SiH₃ groups on the centre", "Si–SiH₃, with OH or SiH₃ on the centre, in which what changes is the number of SiH₃ groups on the centre", "Si–SiH₃, with F or SiH₃ on the centre, in which what changes is the number of SiH₃ groups on the centre", "Si–SiH₃, with SiH₃ or OSiH₃ on the centre, in which what changes is the number of OSiH₃ groups on the centre", "Si(SiH₃)₃–SiH₃ with each etchant"], "structures_ang": {"the separate cluster": ["Si -1.645 -0.179 1.660", "Si 0.002 0.001 0.002", "Si -0.176 2.089 -1.051", "Si 2.125 -0.210 0.975", "Si -0.302 -1.699 -1.583", "H -1.563 -1.501 2.335", "H -2.999 -0.040 1.061", "H -1.471 0.885 2.684", "H 0.858 2.225 -2.111", "H 0.011 3.185 -0.065", "H -1.516 2.241 -1.677", "H 2.344 0.861 1.983", "H 2.256 -1.527 1.652", "H 3.184 -0.105 -0.063", "H -1.643 -1.584 -2.216", "H 0.732 -1.605 -2.648", "H -0.197 -3.035 -0.939"], "the reactants' complex": ["Si 0.737 3.949 -2.360", "Si 0.780 1.761 -1.512", "Si 1.984 0.459 -3.044", "Si 1.912 1.828 0.542", "Si -1.443 1.017 -1.411", "O 0.108 -0.913 4.627", "O -0.177 -0.431 1.059", "P 0.374 -1.893 1.245", "O -0.860 -2.820 1.551", "O 1.235 -1.949 2.551", "O 1.170 -2.281 0.054", "O -2.415 -3.143 -0.491", "O -1.613 0.572 3.040", "O -0.255 -3.090 -2.142", "H 2.116 4.487 -2.505", "H 0.081 3.984 -3.695", "H -0.018 4.855 -1.452", "H 2.111 -0.945 -2.575", "H 3.350 1.014 -3.237", "H 1.297 0.449 -4.365", "H 2.574 0.544 0.875", "H 1.012 2.233 1.651", "H 2.980 2.862 0.434", "H -1.566 -0.453 -1.548", "H -2.111 1.462 -0.162", "H -2.177 1.632 -2.554", "H -0.366 -1.564 5.168", "H -0.590 -0.361 4.207", "H -0.750 -0.059 1.793", "H -1.515 -2.931 0.775", "H 0.797 -1.576 3.397", "H -2.958 -2.354 -0.646", "H -1.719 -3.120 -1.200", "H -2.561 0.363 3.022", "H -1.563 1.540 3.101", "H -0.289 -2.361 -2.780", "H 0.328 -2.764 -1.413"], "saddle 1": ["Si -0.065 0.717 -2.313", "Si 1.185 1.807 -0.661", "Si 1.953 3.950 -1.209", "Si 2.070 0.793 1.257", "Si 3.245 0.905 -1.886", "O -2.361 -4.599 3.163", "O -0.656 -1.603 1.708", "P -0.769 -2.697 0.592", "O -0.638 -4.060 1.329", "O 0.580 -2.715 -0.238", "O -1.974 -2.529 -0.272", "O -0.359 2.422 0.338", "O -1.827 0.710 1.295", "O -3.338 -0.364 -0.267", "H 0.092 -0.765 -2.215", "H -1.535 0.975 -2.299", "H 0.431 1.088 -3.669", "H 3.357 4.132 -0.738", "H 1.158 5.080 -0.643", "H 1.965 4.134 -2.688", "H 2.492 -0.608 0.982", "H 1.191 0.768 2.461", "H 3.300 1.541 1.643", "H 3.153 -0.547 -2.269", "H 4.532 0.965 -1.109", "H 3.603 1.576 -3.183", "H -2.589 -3.807 3.677", "H -3.204 -4.908 2.792", "H -1.085 -0.702 1.544", "H -1.336 -4.257 2.049", "H 0.625 -2.049 -0.950", "H -0.916 3.054 -0.144", "H -1.179 1.500 0.871", "H -2.264 1.061 2.088", "H -2.687 0.222 0.446", "H -2.843 -1.255 -0.346", "H -3.306 0.065 -1.140"], "intermediate 1": ["Si -0.023 0.734 -2.255", "Si 1.023 1.925 -0.543", "Si 1.978 3.946 -1.219", "Si 2.077 0.804 1.213", "Si 3.288 0.931 -1.914", "O -2.448 -4.564 3.095", "O -0.681 -1.616 1.676", "P -0.770 -2.702 0.556", "O -0.702 -4.075 1.278", "O 0.602 -2.746 -0.230", "O -1.940 -2.506 -0.355", "O -0.401 2.500 0.410", "O -1.919 0.665 1.384", "O -3.375 -0.470 -0.333", "H 0.253 -0.729 -2.157", "H -1.515 0.857 -2.275", "H 0.453 1.166 -3.599", "H 3.382 4.075 -0.737", "H 1.252 5.158 -0.721", "H 2.001 4.058 -2.704", "H 2.430 -0.595 0.853", "H 1.286 0.745 2.478", "H 3.347 1.510 1.546", "H 3.247 -0.534 -2.295", "H 4.608 0.998 -1.175", "H 3.668 1.564 -3.237", "H -2.306 -4.014 3.883", "H -3.347 -4.347 2.798", "H -1.143 -0.724 1.542", "H -1.408 -4.249 2.000", "H 0.702 -2.058 -0.915", "H -0.968 3.142 -0.045", "H -1.331 1.421 1.025", "H -2.336 0.982 2.201", "H -2.859 0.110 0.358", "H -2.798 -1.347 -0.396", "H -3.327 -0.015 -1.194"], "saddle 2": ["Si 0.256 4.123 0.462", "Si 0.460 1.789 0.422", "Si 0.149 1.480 -1.968", "Si 2.745 1.242 0.487", "Si 0.607 1.988 3.148", "O -2.116 -3.611 -3.233", "O -0.683 -3.792 -1.191", "P -0.301 -2.653 -0.308", "O 1.133 -2.045 -0.605", "O -0.189 -3.118 1.167", "O -1.339 -1.490 -0.451", "O 1.119 -1.756 2.872", "O -0.853 0.683 0.725", "O -2.816 -1.240 -2.810", "H 1.177 4.723 1.469", "H 0.513 4.800 -0.845", "H -1.130 4.504 0.864", "H -1.203 1.798 -2.529", "H 1.099 2.385 -2.688", "H 0.466 0.110 -2.493", "H 3.338 0.974 -0.857", "H 3.543 2.333 1.113", "H 2.986 0.013 1.299", "H -0.301 2.973 3.844", "H 0.387 0.741 3.989", "H 1.973 2.425 3.606", "H -2.860 -4.238 -3.179", "H -1.516 -3.740 -2.384", "H -2.499 -2.637 -3.133", "H 1.209 -1.544 -1.438", "H 0.315 -2.521 1.840", "H 0.692 -0.942 3.200", "H 1.947 -1.450 2.466", "H -1.127 -0.595 0.038", "H -1.045 0.562 1.673", "H -2.374 -1.167 -1.935", "H -3.763 -1.109 -2.638"], "intermediate 2": ["Si 1.000 -1.413 3.477", "Si 0.115 -1.550 1.304", "Si 1.243 -3.229 0.103", "Si -2.180 -2.061 1.404", "Si 2.155 -0.024 -2.052", "O 1.485 2.326 1.385", "O -2.770 0.899 -1.657", "P -2.218 2.102 -0.836", "O -3.479 2.983 -0.493", "O -1.698 1.588 0.547", "O -1.230 2.945 -1.572", "O 1.186 3.257 -0.944", "O 0.310 -0.036 0.568", "O -1.141 -0.904 -2.419", "H 0.814 -2.712 4.177", "H 2.453 -1.097 3.431", "H 0.313 -0.350 4.258", "H 2.701 -2.958 0.006", "H 1.056 -4.495 0.865", "H 0.691 -3.423 -1.261", "H -2.349 -3.393 2.046", "H -2.778 -2.107 0.045", "H -2.917 -1.053 2.212", "H 3.523 -0.458 -1.572", "H 2.495 1.434 -2.374", "H 2.204 -0.560 -3.469", "H 2.420 2.246 1.630", "H 1.330 2.913 0.036", "H -2.094 0.184 -1.973", "H -4.211 2.527 -0.039", "H -0.903 0.955 0.523", "H 1.683 2.631 -1.523", "H 0.180 3.139 -1.183", "H 1.161 1.405 1.254", "H 0.790 -0.055 -0.351", "H -0.213 -0.665 -2.171", "H -1.128 -0.992 -3.386"], "saddle 3": ["Si 2.796 -0.354 -3.257", "Si 2.039 -0.362 -1.030", "Si 0.826 1.640 -0.676", "Si 3.869 -0.408 0.436", "Si -1.514 -1.568 -2.360", "O -3.483 1.374 -1.120", "O 0.488 -2.381 1.562", "P -0.495 -1.410 2.255", "O -1.876 -1.363 1.692", "O 0.236 -0.019 2.243", "O -0.605 -1.910 3.754", "O -3.132 0.804 1.351", "O 1.103 -1.721 -0.746", "O -1.254 2.162 2.621", "H 3.714 0.800 -3.464", "H 3.533 -1.604 -3.589", "H 1.664 -0.218 -4.213", "H 1.378 2.418 0.467", "H 0.910 2.509 -1.883", "H -0.606 1.371 -0.407", "H 4.713 -1.614 0.217", "H 4.710 0.799 0.212", "H 3.418 -0.407 1.853", "H -1.719 -2.183 -3.729", "H -1.887 -0.128 -2.693", "H -2.801 -1.995 -1.683", "H -2.953 0.794 -1.705", "H -3.176 2.273 -1.321", "H 0.766 -2.118 0.567", "H -2.655 -0.107 1.445", "H -0.315 0.794 2.437", "H -3.233 1.039 0.354", "H 0.239 -1.990 4.233", "H -2.504 1.457 1.782", "H 0.138 -1.737 -1.361", "H -1.464 2.404 3.538", "H -0.868 2.959 2.220"], "the products' complex": ["Si 2.377 1.822 -1.688", "Si 1.869 0.782 0.362", "Si 2.050 2.315 2.130", "Si 3.280 -1.072 0.695", "Si -1.546 1.891 -2.948", "O -0.498 -3.769 0.608", "O -2.057 1.356 0.930", "P -3.256 0.348 0.724", "O -3.141 -0.756 1.837", "O -4.557 1.045 0.776", "O -3.056 -0.352 -0.676", "O -0.753 -1.589 2.329", "O 0.272 0.243 0.396", "O -0.798 -1.664 -1.082", "H 3.754 2.379 -1.613", "H 1.429 2.933 -1.968", "H 2.316 0.854 -2.814", "H 3.447 2.818 2.199", "H 1.135 3.468 1.920", "H 1.707 1.662 3.420", "H 4.706 -0.654 0.630", "H 3.022 -1.695 2.020", "H 3.033 -2.092 -0.359", "H -0.924 2.708 -4.019", "H -1.756 2.737 -1.750", "H -2.849 1.371 -3.430", "H 0.333 -4.271 0.591", "H -1.201 -4.438 0.634", "H -0.647 0.763 -2.617", "H -2.201 -1.113 2.044", "H -0.682 -2.508 -0.578", "H -0.633 -2.417 1.813", "H -0.249 -0.919 1.823", "H -0.019 -0.455 -0.257", "H -1.139 0.995 0.742", "H -2.216 -0.884 -0.823", "H -0.554 -1.841 -2.003"], "saddle 4": ["Si 2.866 0.768 2.617", "Si 1.762 -0.072 0.740", "Si 0.113 -1.479 1.765", "Si 3.034 -1.631 -0.453", "Si 3.564 1.840 -0.582", "O -1.766 1.957 0.465", "O -2.418 1.597 -1.982", "P -2.102 0.261 -2.556", "O -3.257 -0.793 -2.513", "O -0.877 -0.443 -1.882", "O -1.806 0.442 -4.095", "O -3.339 0.381 1.661", "O 0.572 0.866 -0.117", "O -3.656 -1.737 -0.104", "H 2.365 2.136 2.925", "H 2.653 -0.054 3.848", "H 4.333 0.856 2.381", "H -0.777 -0.788 2.748", "H -0.799 -2.207 0.830", "H 0.829 -2.536 2.542", "H 4.475 -1.533 -0.098", "H 2.606 -3.040 -0.200", "H 2.900 -1.399 -1.918", "H 3.374 2.361 -1.995", "H 3.906 3.126 0.139", "H 4.933 1.218 -0.703", "H -2.382 1.304 0.998", "H -0.845 1.557 0.431", "H -2.081 1.897 -0.508", "H -3.478 -0.396 1.066", "H -0.315 0.098 -1.242", "H -2.936 0.018 2.466", "H -3.447 -1.183 -1.598", "H -1.607 -0.373 -4.591", "H 1.040 1.578 -0.604", "H -4.487 -2.228 0.009", "H -2.950 -2.372 0.110"]}, "run_times": ["search by a learned potential (OrbMol-v2) plus a model of solvation (37 atoms): 1,133 s on 32 vCPUs (Intel Xeon).", "convergence of saddles, with the descents to their ends, by B3LYP-D4 in C-PCM water, in PySCF, 10 runs (37 atoms): 731 to 5,213 s each on 16 vCPUs (AMD EPYC, Intel Xeon).", "relaxation of the lowest candidates by B3LYP-D4 in C-PCM water, in PySCF, 4 runs (37 atoms): 1,310 to 1,641 s each on 16 vCPUs (AMD EPYC, Intel Xeon).", "vibrations by B3LYP-D4 in C-PCM water, in PySCF, 16 runs (37 atoms): 646 to 1,691 s each on 32 vCPUs (AMD EPYC, Intel Xeon).", "def2-TZVPD single points in PySCF, in four functionals in SMD water, and in ωB97M-V also in C-PCM and a vacuum, 9 runs (37 atoms): 1,224 to 2,118 s each on 8 vCPUs (AMD EPYC, Intel Xeon).", "search by a learned potential (OrbMol-v2) plus a model of solvation, 4 runs (15 to 20 atoms): 20 to 636 s each on 16 vCPUs (AMD EPYC, Intel Xeon).", "relaxation of the lowest candidates by B3LYP-D4 in C-PCM water, in PySCF, 3 runs (17 to 20 atoms): 21 to 182 s each on 8 vCPUs (AMD EPYC).", "vibrations by B3LYP-D4 in C-PCM water, in PySCF, 4 runs (15 to 20 atoms): 125 to 352 s each on 16 vCPUs (AMD EPYC, Intel Xeon).", "def2-TZVPD single points in PySCF, in four functionals in SMD water, and in ωB97M-V also in C-PCM and a vacuum, 6 runs (3 to 20 atoms): 18 to 464 s each on 4 vCPUs (AMD EPYC, Intel Xeon).", "search by a learned potential (OrbMol-v2) plus a model of solvation, 2 runs (3 to 5 atoms): 10 to 16 s each on 4 vCPUs (AMD EPYC).", "relaxation of the lowest candidates by B3LYP-D4 in C-PCM water, in PySCF, 3 runs (3 to 15 atoms): 15 to 36 s each on 4 vCPUs (AMD EPYC).", "vibrations by B3LYP-D4 in C-PCM water, in PySCF, 2 runs (3 to 5 atoms): 7 to 13 s each on 4 vCPUs (AMD EPYC)."]}